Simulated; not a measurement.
{"formula": "C14H13Ag2NO5P2", "space_group": "P-1", "property": "refractive index and optical absorption", "method": {"name": "r²SCAN+rVV10 by independent particles, moved to HSE06's gap, without excitons, local fields, phonons or spin–orbit coupling", "program": "dft", "known_error": "In our tests on 54 crystals with direct gaps over 1.2 eV, it missed the refractive index measured below the gap by 3% on average, while Abbe numbers were about a quarter too high, and absorption near the edge was often only half the measured."}, "notes": ["Local fields would lower the index and the absorption most for light polarised perpendicular to its chains.", "The remaining notes are on the crystal's structure and ground state.", "r²SCAN+rVV10 puts Cu's and Ag's filled d levels too high, so such a compound's gap is typically 0.6 to 1.1 eV too narrow, and can close."], "caution": "The crystal's structure or ground state is in some doubt; see the notes after the results.", "values": {"refractive_index_at_long_wavelengths": 1.74, "electronic_permittivity": 3.02, "refractive_index_at_589_nm": 1.77, "refractive_index_at_589_nm_by_polarisation": {"at 35° from c": 1.71, "at 25° from b": 1.78, "at 41° from a": 1.83}, "birefringence_at_long_wavelengths": 0.108, "birefringence_at_589_nm": 0.117, "abbe_number": 31, "onset_of_direct_absorption_at_1_per_μm_eV": 4.2, "onset_above_band_gap_eV": 0.07, "onset_of_direct_absorption_at_10_per_μm_eV": 5.13, "direct_absorption_at_589_nm_per_μm": 0, "efficiency_of_an_ideal_solar_cell_0.5_μm_thick_by_direct_absorption_percent": 0.0}, "structure": {"cell": {"a": 5.807, "b": 10.892, "c": 12.771, "alpha": 82.4, "beta": 85.63, "gamma": 85.89}, "sites": [["Ag", "2i", 0.1865, 0.4695, 0.4218], ["Ag", "2i", 0.2566, 0.7054, 0.479], ["C", "2i", 0.0273, 0.3289, 0.1255], ["C", "2i", 0.0689, 0.7058, 0.0484], ["C", "2i", 0.0906, 0.2871, 0.0284], ["C", "2i", 0.1773, 0.0866, 0.7305], ["C", "2i", 0.1997, 0.6243, 0.8536], ["C", "2i", 0.2462, 0.9686, 0.7775], ["C", "2i", 0.2629, 0.1487, 0.4092], ["C", "2i", 0.2612, 0.017, 0.439], ["C", "2i", 0.2928, 0.6564, 0.0287], ["C", "2i", 0.3161, 0.1858, 0.7325], ["C", "2i", 0.3586, 0.6173, 0.9311], ["C", "2i", 0.4086, 0.9521, 0.1701], ["C", "2i", 0.4519, 0.9496, 0.8282], ["C", "2i", 0.4744, 0.8344, 0.2191], ["P", "2i", 0.2217, 0.3356, 0.6692], ["P", "2i", 0.2979, 0.5782, 0.7276], ["O", "2i", 0.0376, 0.6589, 0.3361], ["O", "2i", 0.1234, 0.627, 0.6478], ["O", "2i", 0.2893, 0.4266, 0.7495], ["O", "2i", 0.3594, 0.3654, 0.564], ["O", "2i", 0.4554, 0.3922, 0.2975], ["N", "2i", 0.2587, 0.9113, 0.4634], ["H", "2i", 0.018, 0.7382, 0.124], ["H", "2i", 0.0143, 0.1027, 0.6933], ["H", "2i", 0.1515, 0.3252, 0.1855], ["H", "2i", 0.1037, 0.1848, 0.3724], ["H", "2i", 0.1383, 0.8916, 0.7764], ["H", "2i", 0.2653, 0.2491, 0.0117], ["H", "2i", 0.2775, 0.1949, 0.4792], ["H", "2i", 0.2483, 0.9671, 0.1305], ["H", "2i", 0.3624, 0.7586, 0.2206], ["H", "2i", 0.4101, 0.1718, 0.3537], ["H", "2i", 0.4167, 0.6483, 0.089], ["H", "2i", 0.5025, 0.8576, 0.866], ["H", "2i", 0.5344, 0.5813, 0.9144]], "relaxed_in": "r²SCAN+rVV10", "starting_structure": "a measured one from the Crystallography Open Database"}, "ground_state": {"method": "r²SCAN+rVV10", "program": "dft", "energy_above_hull_meV_per_atom": 198, "magnetic_order": "none"}, "notes_on_the_results": {"notes": ["Every transition is moved up by 1.26 eV, which makes the least direct gap 4.19 eV, as in HSE06. The band gap in HSE06 is 4.13 eV, and without phonons nothing is absorbed between the two.", "The transition across r²SCAN+rVV10's least direct gap, at Γ, is weak: its Kane energy 2|p|²/m is 0.07 eV, as a mean over polarisations. The first transition at that point whose mean Kane energy is 1 eV or more lies 1.98 eV higher.", "Some polarisation reaches 1 per μm at 4.19 eV, and at 4.86 eV all of them do, a spread of 0.68 eV. The first polarisation lies at 22° from a and the last at 38° from a, 60° apart.", "Up to 11 eV, the mean ε₂, smoothed by 0.1 eV, has peaks of 5.7 at 6.4 eV and 2.3 at 9.9 eV.", "The onsets share the error of HSE06's gap. In our tests on crystals other than halides to which it gave 4 to 6 eV, HSE06 missed 14 measured band gaps by 0.4 eV on average, nearly always too narrow, and 28 edges of absorption by as much, either way.", "The remaining notes are on the crystal's structure and ground state.", "The crystal's relaxation moved far from the starting structure.", "Its volume ends 6% smaller than in the measured structure from which it began. The calculation leaves out thermal and zero-point expansion."]}, "run_times": {"this_property": ["HSE06 single point with band energies (74 atoms, 8 k-points, bands at 4 k-points): 46 s on 32 vCPUs (AMD EPYC).", "r²SCAN+rVV10 single point with independent-particle optics (74 atoms, 24 k-points, 12-point k-mesh for the optics, 339 bands, k·p interpolation between the k-points): 70 s on 16 vCPUs (AMD EPYC).", "r²SCAN+rVV10 single point with independent-particle optics (74 atoms, 24 k-points, 1 k-point for the optics, 106 empty bands): 56 s on 16 vCPUs (AMD EPYC).", "Together these used 58 vCPU-minutes."]}}